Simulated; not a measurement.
{"formula": "Na3Pr2HoSe6", "space_group": "C2/m", "property": "refractive index and optical absorption", "method": {"name": "r²SCAN+rVV10 by independent particles, moved to HSE06's gap, without excitons, local fields, phonons or spin–orbit coupling", "program": "our DFT code", "known_error": "We have no test with 4f electrons held in the core, and in our tests on 54 other crystals with direct gaps over 1.2 eV, it missed the refractive index measured below the gap by 3% on average."}, "notes": ["The 4f electrons of Pr and Ho are held in the core, so every transition from or to them is missing, and the real crystal can absorb light below these onsets.", "The onsets share the error of HSE06's gap. In our tests on six semiconductors with 4f electrons in the core, HSE06's gap was narrower than the measured one, mostly an edge of absorption, by 0.35 eV on average and by up to 0.6.", "Coordinates of k are in the reciprocal axes of the conventional cell.", "The remaining notes are on the crystal's structure and ground state.", "Pr and Ho are calculated as trivalent, with their 4f electrons held in the core, so those moments and levels are left out. Their PAW files are pslibrary's, regenerated with an added f projector that was set by agreement with VASP.", "The gap in r²SCAN+rVV10 is usually too narrow, but the 4f levels that are left out, above all Pr's and Tb's, can really lie inside a wide gap, and make the real one narrower still."], "caution": "Some of these results are doubtful; see the notes after them.", "structure": {"cell": {"a": 7.304, "b": 12.653, "c": 7.298, "beta": 109.52}, "sites": [["Na", "2a", 0, 0, 0], ["Na", "4g", 0, 0.3319, 0], ["Pr", "4h", 0, 0.1664, 0.5], ["Ho", "2d", 0, 0.5, 0.5], ["Se", "4i", 0.2576, 0, 0.7378], ["Se", "8j", 0.2405, 0.3389, 0.7388]], "relaxed_in": "r²SCAN+rVV10", "starting_structure": "a calculated one from the Alexandria database"}, "values": {"refractive_index_at_long_wavelengths": 2.39, "electronic_permittivity": 5.7, "refractive_index_at_589_nm": 2.56, "refractive_index_at_589_nm_by_polarisation": {"perpendicular to the ab plane": 2.44, "along b": 2.62, "along a": 2.62}, "birefringence_at_long_wavelengths": 0.138, "birefringence_at_589_nm": 0.188, "abbe_number": null, "onset_of_direct_absorption_at_1_per_μm_eV": 3.32, "onset_above_band_gap_eV": 0.77, "onset_of_direct_absorption_at_10_per_μm_eV": 3.4, "direct_absorption_at_589_nm_per_μm": 0, "efficiency_of_an_ideal_solar_cell_0.5_μm_thick_by_direct_absorption_percent": 1.9}, "ground_state": {"method": "r²SCAN+rVV10", "program": "our DFT code", "energy_above_hull_meV_per_atom": 5, "magnetic_order_without_4f_moments": "none"}, "notes_on_the_results": {"notes": ["Every transition is moved up by 0.48 eV, which makes the least direct gap 2.92 eV, as in HSE06. The band gap in HSE06 is 2.55 eV, and without phonons nothing is absorbed between the two.", "The transition across r²SCAN+rVV10's least direct gap, at the zone-boundary point k = (0.5, 0.5, −0.5), is forbidden or nearly so: its Kane energy 2|p|²/m is under 0.01 eV. The first transition at that point whose mean Kane energy is 1 eV or more lies 0.46 eV higher.", "Direct absorption that is under 1 per μm, but can still matter in a thick piece, begins at the least direct gap of 2.92 eV.", "The polarisations' onsets lie close together: their spread, from where one reaches 1 per μm to where all do, is 0.02 eV.", "Up to 10 eV, the mean ε₂, smoothed by 0.1 eV, has peaks of 10 at 3.9 eV and 10 at 6.4 eV.", "The mean index rises by 0.1620 from 656 to 486 nm, for an Abbe number of 9.7, which doesn't count, since with phonons the crystal would absorb some of that light across its indirect gap.", "Sunlight (AM1.5G) offers 5.6 mA/cm² above the band gap of 2.55 eV, of which a film 500 nm thick on a mirror, with no reflection at its front, absorbs 1.0 by direct transitions. With only the radiative loss of a perfect absorber with that gap, a film's efficiency would be 1.9%. With so indirect a gap a real film also absorbs with a phonon's help, as silicon does, and could be far more efficient."]}, "run_times": {"this_property": ["Our DFT code, HSE06 single point with band energies (12 atoms, 36 k-points, bands at 4 k-points): 3.2 min on 16 vCPUs (Intel Xeon).", "Our DFT code, r²SCAN+rVV10 single point with independent-particle optics (12 atoms, 4×4×4 k-mesh, 151 bands, k·p interpolation between the k-points): 47 s on 4 vCPUs (AMD EPYC).", "Our DFT code, r²SCAN+rVV10 single point with independent-particle optics (12 atoms, 4×4×4 k-mesh, 1 k-point for the optics, 37 empty bands): 20 s on 4 vCPUs (AMD EPYC).", "Together these used 56 vCPU-minutes."]}}